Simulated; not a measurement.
{"formula": "GaSb", "crystal": "GaSb", "space_group": "F-43m", "property": "how much a point defect lowers the lattice thermal conductivity", "of": {"defect": "Ta on Ga's site", "site": "4a (0, 0, 0)", "charge": 0, "unpaired_electrons": 2, "guest's_distance_from_that_site_in_r²SCAN_Å": 0.0, "masses_amu": {"Ta": 180.9, "Ga": 69.7}, "1e20_per_cm3_as_percent_of_the_atoms": 0.29}, "series": ["Defects on Ga's site in GaSb, at a charge of 0, as scatterers of heat", "Ta on Ga's site in GaSb, at each charge, as a scatterer of heat", "Ta on Ga's site in different crystals, at a charge of 0, as a scatterer of heat"], "method": {"programs": "VASP 6.6.1 for the forces, phono3py 4.13 for three-phonon scattering and the Boltzmann equation, FourPhonon 1.3 for four-phonon scattering, and our own scripts for the sum over the three lowest branches, isotope scattering (by Tamura's formula), relaxations, force constants and T-matrix", "steps": ["The defect's spin and starting structure were taken from a separate search of ours in VASP, among several structures. By that search's energies in r²SCAN+rVV10, set against HSE06's band edges, this is its stable charge for Fermi levels from 0.05 to 0.88 eV above the valence-band top, in a gap of 0.88 eV.", "It was relaxed in r²SCAN in supercells of 64 and 216 sites, and from r²SCAN's structure in HSE06 and in PBEsol in 64, each at that method's own lattice constants, with its spin held. Since one k-point can distort a defect in the small supercell, r²SCAN relaxed it there with 4 symmetric ones, and the force that one alone then leaves was taken out of the other two methods' relaxations. Its distances and stretching constants are given for the large supercell in r²SCAN, and for the small one in the other two. ", "In each of those, force constants were calculated for the guest and its first neighbours, and for any far-moved or spin-bearing atoms and their neighbours, by moves of ±0.02 Å, with symmetry used for equivalent atoms. In r²SCAN's small supercell that was done for the nearest 17 atoms, out to about the second neighbours, and every method takes the outer ones' part from there. HSE06 and PBEsol take the change from the small supercell to the large one from r²SCAN. Further out, to about 12 Å, the change in the force constants comes from the defect's strain and the pure crystal's third-order constants.", "Each phonon's rate of scattering is the T-matrix's, which holds to all orders for one defect in an endless crystal (after Mingo and others, 2010). It's averaged over the defect's orientations, multiplied by the concentration, and added to the phonon's other rates. A rate that is given for a frequency is a weighted mean over the phonons within about 12% of it, each scaled to it as the fourth power (or within about 20% and as the square, for the pure crystal's). So near a sharp resonance it can be far from the rate at that very frequency. Mass and bonds interfere, so their separate parts don't add up to the whole. A resonance here is a frequency at which one scattering channel's phase shift rises through an odd multiple of π/2, where that channel scatters as strongly as it can. It may be sharp or very broad, and is counted only if the shift goes on by at least 0.1π before it falls back. The shifts are found with the crystal's spectrum smoothed over about 0.2% of its highest frequency, so a resonance that needs a sharper feature of that spectrum, such as a flat band's edge, isn't counted. In 200 tests on coarser grids of frequencies and wavevectors, 96% gave the same result within 3%. In the others the lowest resonance moved by up to 60%, or was found on only one grid.", "The pure crystal was relaxed in each method, at 0 K and with no thermal expansion. HSE06's was relaxed in r²SCAN with the hybrid's change in the forces and stress added, as found in a supercell of 64 atoms.", "Its harmonic force constants come from moving each atom by ±0.02 Å, in r²SCAN in a supercell of 216 atoms. HSE06's and PBEsol's are those, plus the method's own difference from r²SCAN in 64 atoms. Each supercell has one k-point, away from Γ, and a cutoff of 420 eV. The host's Ga has its d shell in the PAW core. The dipoles' long-range part has VASP's Born charges in PBEsol, and the electronic permittivity in r²SCAN from our DFT code. It's multiplied by 1.07 in HSE06 and 0.92 in PBEsol, as fitted to their distant force constants.", "Its third- and fourth-order constants were fitted to the forces in small, randomly shaken supercells, in r²SCAN and in PBEsol. HSE06 has no fit of its own. It takes r²SCAN's, with the third order multiplied by 1.07, the ratio of the two methods' cubic forces in one shaken supercell.", "The conductivity is the lattice's alone, with three-phonon, four-phonon and natural isotope scattering, and is a mean over directions unless one is named. Relaxation times were summed over a mesh of 29,791 wavevectors, except in the three lowest branches, which our own script summed over 6,000 distinct ones that crowd towards Γ. There the three- and four-phonon rates are interpolated, with the three-phonon ones near Γ calculated on meshes two and four times as fine. For longer waves than were calculated, both are taken to fall as the square of the frequency. What the full solution of the Boltzmann equation adds to the relaxation times' result was taken from a mesh of 9,261 wavevectors, and the tunnelling between branches was added."], "known_error": "This method missed our pass mark against measurements at 300 K. For 11 impurities that give few free carriers, r²SCAN's added thermal resistivity is typically off by a factor of 1.6, either way, where the mark was 1.5. The worst three are off by 2.5 to 3, and the conductivity itself typically by 22%. Of 21 pairs of their samples that differ clearly, 15 are in the right order. A twelfth impurity gave no result. The change in the force constants is cut off beyond the nearest atoms, in every method alike. Against r²SCAN's own forces for a frozen sound wave, on ten dopants, that put the bonds' part of the scattering off by about 10% in the middle of the acoustic band, and by a typical factor of 1.5 (2.7 at worst) at the lowest frequencies tested, either way. Against published calculations of 12 defects, r²SCAN's added resistivity is within 40% for nine. For three shallow dopants it's about two to four times smaller than theirs, which we haven't explained."}, "results": {"r²SCAN": {"mean_conductivity_at_300_K_W_per_m_K": {"pure": 36.0, "1e17 per cm³": 35.9, "1e18 per cm³": 35.3, "1e19 per cm³": 31.2, "1e20 per cm³": 19.0, "1e21 per cm³": 7.64}, "defects_per_cm3_that_lower_it_by": {"a tenth": 6.9e+18, "half": 1.2e+20}, "with_1e20_defects_per_cm3": {"fall_at_300_K_percent": 47, "added_thermal_resistivity_at_300_K_m_K_per_kW": 25, "conductivity_at_300_K_with_part_of_the_scattering_W_per_m_K": {"the change of mass alone": 22.0, "the change of the bonds alone": 22.9}, "other_conductivities_W_per_m_K": {"at 200 K": {"pure": 58.8, "with_defects": 26.0}, "at 400 K": {"pure": 25.2, "with_defects": 15.1}, "at 600 K": {"pure": 15.2, "with_defects": 10.5}, "with boundaries that limit free paths to 20 nm, at 300 K": {"pure": 4.6, "with_defects": 3.65}, "with boundaries that limit free paths to 100 nm, at 300 K": {"pure": 11.0, "with_defects": 7.22}, "with boundaries that limit free paths to 1000 nm, at 300 K": {"pure": 23.4, "with_defects": 12.8}}, "below_which_half_of_the_heat_is_carried_by_relaxation_times_at_300_K": {"frequency_THz": {"pure": 1.2}, "free_path_nm": {"pure": 530}}, "mean_scattering_rates_of_phonons_at_300_K_per_ns": {"0.5 THz": {"by_the_defects": 0.15, "by_their_mass_alone": 0.055, "by_their_bonds_alone": 0.096, "in_the_pure_crystal": 1.8}, "1 THz": {"by_the_defects": 4.0, "by_their_mass_alone": 2.1, "by_their_bonds_alone": 2.5, "in_the_pure_crystal": 2.5}, "1.5 THz": {"by_the_defects": 66, "by_their_mass_alone": 39, "by_their_bonds_alone": 35, "in_the_pure_crystal": 15}, "2 THz": {"by_the_defects": 40, "by_their_mass_alone": 18, "by_their_bonds_alone": 26, "in_the_pure_crystal": 44}, "3 THz": {"by_the_defects": 5.7, "by_their_mass_alone": 3.6, "by_their_bonds_alone": 2.9, "in_the_pure_crystal": 50}}}, "lowest_resonance": "none up to 3.3 THz, below which over 90% of the pure crystal's heat is carried", "the_guest's_neighbours": [{"to": "4 Sb", "distance_Å": 2.72, "stretching_constant_eV_per_Å2": 7.9}], "Ga's_neighbours_in_the_pure_crystal": [{"to": "4 Sb", "distance_Å": 2.66, "stretching_constant_eV_per_Å2": 5.1}], "principal_stiffnesses_against_moving_that_atom_alone_eV_per_Å2": {"Ta": [13.0, 13.0, 13.0], "Ga in the pure crystal": [7.9, 7.9, 7.9]}}, "PBEsol": {"mean_conductivity_at_300_K_W_per_m_K": {"pure": 29.6, "1e17 per cm³": 29.5, "1e18 per cm³": 28.8, "1e19 per cm³": 24.4, "1e20 per cm³": 14.6, "1e21 per cm³": 6.18}, "defects_per_cm3_that_lower_it_by": {"a tenth": 4.6e+18, "half": 9.6e+19}, "with_1e20_defects_per_cm3": {"fall_at_300_K_percent": 51, "added_thermal_resistivity_at_300_K_m_K_per_kW": 35, "conductivity_at_300_K_with_part_of_the_scattering_W_per_m_K": {"the change of mass alone": 18.4, "the change of the bonds alone": 16.8}, "other_conductivities_W_per_m_K": {"at 200 K": {"pure": 49.8, "with_defects": 20.2}, "at 400 K": {"pure": 20.4, "with_defects": 11.4}, "at 600 K": {"pure": 11.8, "with_defects": 7.87}, "with boundaries that limit free paths to 20 nm, at 300 K": {"pure": 4.13, "with_defects": 3.13}, "with boundaries that limit free paths to 100 nm, at 300 K": {"pure": 9.46, "with_defects": 5.72}, "with boundaries that limit free paths to 1000 nm, at 300 K": {"pure": 19.6, "with_defects": 9.61}}, "below_which_half_of_the_heat_is_carried_by_relaxation_times_at_300_K": {"frequency_THz": {"pure": 1.2}, "free_path_nm": {"pure": 420}}, "mean_scattering_rates_of_phonons_at_300_K_per_ns": {"0.5 THz": {"by_the_defects": 0.24, "by_their_mass_alone": 0.068, "by_their_bonds_alone": 0.18, "in_the_pure_crystal": 1.9}, "1 THz": {"by_the_defects": 9.7, "by_their_mass_alone": 3.7, "by_their_bonds_alone": 6.4, "in_the_pure_crystal": 3.7}, "1.5 THz": {"by_the_defects": 81, "by_their_mass_alone": 29, "by_their_bonds_alone": 56, "in_the_pure_crystal": 24}, "2 THz": {"by_the_defects": 48, "by_their_mass_alone": 15, "by_their_bonds_alone": 38, "in_the_pure_crystal": 53}, "3 THz": {"by_the_defects": 9.0, "by_their_mass_alone": 4.8, "by_their_bonds_alone": 4.6, "in_the_pure_crystal": 98}}}, "lowest_resonance": "none up to 2.6 THz, below which over 90% of the pure crystal's heat is carried", "the_guest's_neighbours": [{"to": "4 Sb", "distance_Å": 2.69, "stretching_constant_eV_per_Å2": 8.2}], "Ga's_neighbours_in_the_pure_crystal": [{"to": "4 Sb", "distance_Å": 2.65, "stretching_constant_eV_per_Å2": 5.1}], "principal_stiffnesses_against_moving_that_atom_alone_eV_per_Å2": {"Ta": [13.2, 13.2, 13.2], "Ga in the pure crystal": [7.7, 7.7, 7.7]}}}, "structure": {"host": {"cell_in_Å": {"r²SCAN": {"a": 6.136}, "PBEsol": {"a": 6.127}}, "sites_in_r²SCAN": [["Ga", "4a", 0.0, 0.0, 0.0], ["Sb", "4c", 0.25, 0.25, 0.25]], "starting_structure": "a calculated one from the Materials Project"}, "the_guest's_place_in_r²SCAN_as_fractions_of_the_cell": [0.0, 0.0, 0.0], "nearby_atoms_in_r²SCAN_in_Å_from_the_guest_with_x_along_a_and_y_in_the_plane_of_a_and_b": [["Ta", 0.0, 0.0, 0.0], ["Sb", 1.57, 1.57, 1.57], ["Sb", -1.57, -1.57, 1.57], ["Sb", -1.57, 1.57, -1.57], ["Sb", 1.57, -1.57, -1.57], ["Ga", 3.09, 3.09, 0.0], ["Ga", -3.09, -3.09, 0.0], ["Ga", -3.09, 0.0, -3.09], ["Ga", 0.0, 3.09, -3.09], ["Ga", 3.09, 0.0, 3.09], ["Ga", 0.0, -3.09, 3.09], ["Ga", 3.09, -3.09, 0.0], ["Ga", 0.0, -3.09, -3.09], ["Ga", 3.09, 0.0, -3.09], ["Ga", -3.09, 3.09, 0.0], ["Ga", -3.09, 0.0, 3.09], ["Ga", 0.0, 3.09, 3.09]]}, "notes": {"on all the methods": ["These values are for this defect alone, spread at random, with no clusters or precipitates. The higher concentrations may be far more than the crystal can dissolve.", "Scattering by the defect's spin, or by its hopping between equivalent distortions, is left out.", "Spin–orbit coupling is left out.", "In r²SCAN, the added resistivity at 1e20 per cm³ changes by 1.4% without the finest mesh of wavevectors, by relaxation times, and by 1.5% if the second neighbours' own force constants come from the strain alone.", "The pure crystal's band gap closes, or nearly so, at Γ in PBEsol. The supercells' k-points avoid Γ, and have a gap.", "The pure crystal's own force constants and scattering rates were calculated once beforehand, in 258 core-hours, which the runs below leave out."], "on r²SCAN": ["Left free, it lost some of the symmetry of r²SCAN's structure in the small supercell, but gained under 1 meV by that. The single k-point lacks that symmetry too and is the likely cause, so it was relaxed again with the symmetry held, and that is the structure used."], "on PBEsol": ["Its highest filled level lies only 0.35 eV below the lowest empty one of that spin. The force constants are sensitive to that gap, and phonons may also scatter by exciting the electrons, which is left out."]}, "run_times": ["r²SCAN relaxation in VASP, 4 runs (64 to 216 atoms): 633 to 1,858 s each on 32 vCPUs (AMD EPYC, Intel Xeon).", "r²SCAN relaxation in VASP (64 atoms): 107 s on 16 vCPUs (AMD EPYC).", "r²SCAN force constants in VASP (64 atoms): 1,581 s on 16 vCPUs (Intel Xeon).", "the change in the force constants, and the supercell's stability, 4 runs: 1 to 3 s each on 4 vCPUs (AMD EPYC, Intel Xeon).", "r²SCAN force constants in VASP, 2 runs (216 atoms): 3,644 to 7,019 s each on 32 vCPUs (AMD EPYC, Intel Xeon).", "the change in the force constants, matched between the supercells, 3 runs: 1 to 2 s each on 4 vCPUs (Intel Xeon).", "the T-matrix, and the Boltzmann equation in phono3py, 3 runs: 297 to 583 s each on 16 vCPUs (AMD EPYC).", "the scattering's phase shifts, for any resonances, 3 runs: 79 s each on 16 vCPUs (Intel Xeon).", "HSE06 relaxation in VASP (64 atoms): 789 s on 32 vCPUs (Intel Xeon).", "HSE06 single point, with the orbitals' phases, in VASP (64 atoms): 339 s on 32 vCPUs (Intel Xeon).", "HSE06 force constants in VASP (64 atoms): 3,485 s on 32 vCPUs (AMD EPYC).", "PBEsol relaxation in VASP (64 atoms): 236 s on 16 vCPUs (Intel Xeon).", "PBEsol force constants in VASP (64 atoms): 642 s on 16 vCPUs (AMD EPYC)."]}